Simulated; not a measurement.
{"formula": "CaNi2Ga", "space_group": "R-3m", "property": "relaxed structure and formation energy", "method": {"name": "r²SCAN", "program": "dft", "known_error": "On alloys and other crystals with few anions or none in our tests, it missed measured formation enthalpies by 0.05 eV per atom and volumes by 1.5% on average. Its competing phases and elements may have used any of our builds. Put on one zero, their energies agreed within 0.13 meV per atom in nine of ten, but about one magnetic run in fifty ended in another state."}, "notes": ["A learned potential took the relaxation's first steps, and DFT finished it. No distortion of lower symmetry was looked for, except any that an order of spins or orbitals brings, so the crystal may be unstable against one.", "The hull is built from a list of measured and predicted phases of these elements, in the same method. Most of those were relaxed by a learned potential and then loosely by DFT, which in a few left the potential's cell as it was.", "In our tests the cohesive energies of 22 transition metals missed by 0.4 eV per atom on average, and a compound carries its elements' errors in proportion.", "The states at the Fermi level are averaged over about 0.1 eV.", "A label such as Ca1 counts that element's sites, in the structure's order.", "The formation energy is relative to fcc Ca, ferromagnetic fcc Ni and α-Ga."], "values": {"formation_energy_eV_per_atom": -0.383, "energy_above_hull_meV_per_atom": 1, "cohesive_energy_eV_per_atom": 3.94, "band_gap_eV": 0.0, "states_at_fermi_level_per_eV_per_atom": 0.51, "unenhanced_sommerfeld_coefficient_mJ_per_K2_per_mol_of_atoms": 1.21, "density_g_per_cm3": 6.14, "volume_Å3_per_atom": 15.37, "magnetic_order": "none", "dimensions_of_bonding": 3, "is_polar": false, "nearest_neighbours_Å": {"Ni–Ga": 2.41, "Ca–Ni": 2.94, "Ca–Ga": 3.01}, "neighbours": {"Ca1": "6 Ga at 3.01 Å, 12 Ni at 3.23 Å and 2 Ca at 3.25 Å", "Ca2": "9 Ni (6 at 2.94 and 3 at 3.07 Å), 3 Ga at 3.08 Å and 4 Ca (1 at 3.25 and 3 at 3.29 Å)", "Ni": "3 Ga (1 at 2.41, 1 at 2.44 and 1 at 2.51 Å), 4 Ni (2 at 2.60 and 2 at 2.62 Å) and 5 Ca (2 at 2.94, 1 at 3.07 and 2 at 3.23 Å) [icosahedron]", "Ga1": "6 Ni at 2.51 Å and 6 Ca at 3.08 Å [icosahedron]", "Ga2": "6 Ni (3 at 2.41 and 3 at 2.44 Å), 3 Ca at 3.01 Å and 3 Ga at 3.01 Å"}, "lowest_mixture_of_other_formulas": [{"formula": "Ca3Ni4Ga4", "space_group": "I-43m", "share_of_atoms": 0.611, "formation_energy_eV_per_atom": -0.508, "structure_is_from": "the Materials Project"}, {"formula": "CaNi3", "space_group": "R-3m", "share_of_atoms": 0.222, "formation_energy_eV_per_atom": -0.115, "structure_is_from": "the Materials Project"}, {"formula": "CaNi4Ga", "space_group": "Cmmm", "share_of_atoms": 0.167, "formation_energy_eV_per_atom": -0.284, "structure_is_by_analogy": true}], "energy_above_that_mixture_meV_per_atom": 1}, "structure": {"cell": {"a": 5.219, "c": 23.457}, "sites": [["Ca", "3a", 0, 0, 0], ["Ca", "6c", 0, 0, 0.1386], ["Ni", "18h", 0.1659, 0.8341, 0.4142], ["Ga", "3b", 0, 0, 0.5], ["Ga", "6c", 0, 0, 0.3323]], "relaxed_in": "r²SCAN", "before_relaxation": {"source": "a guess, made by putting other elements into another crystal's structure, and relaxing or resizing it with learned potentials", "space_group": "R-3m", "cell": {"a": 5.238, "c": 23.366}, "sites": [["Ca", "3a", 0, 0, 0], ["Ca", "6c", 0, 0, 0.1391], ["Ni", "18h", 0.1661, 0.8339, 0.4143], ["Ga", "3b", 0, 0, 0.5], ["Ga", "6c", 0, 0, 0.3325]]}}, "notes_on_the_results": {"notes": ["Another structure of this formula, one from Alexandria in space group P6_3/mmc, lies 5 meV per atom above the crystal, which counts as a tie, and its volume is about 16% larger.", "The relaxed crystal is itself among the listed phases, one built by analogy with a form of CaNi₂Cu.", "No lower state came from starting with parallel or opposed spins."]}, "run_times": {"relaxation_and_ground_state": ["The learned potential PET-OMat, first guess at the structure, which DFT may not use (12 atoms): 16 s on 4 vCPUs (AMD EPYC).", "r²SCAN single point, 7 runs (12 atoms): from 10 s (196 k-points, light settings) to 41 s (196 k-points, spin-polarised, light settings) on 4 vCPUs (Intel Xeon), summing to 2.9 min.", "r²SCAN single point, 4 runs (spin-polarised, light settings): from 14 s (24 atoms, 98 k-points) to 25 s (12 atoms, 196 k-points) on 16 vCPUs (Intel Xeon), summing to 74 s.", "r²SCAN relaxation (12 atoms, 196 k-points, 7 steps): 6 s on 16 vCPUs (AMD EPYC).", "r²SCAN single point with band energies (12 atoms, 256 k-points, bands at 150 k-points): 12 s on 16 vCPUs (Intel Xeon).", "Together these used 37 vCPU-minutes."]}}